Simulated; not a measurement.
{"formula": "BaCN2", "space_group": "R-3c", "property": "Seebeck coefficient against doping and temperature", "of": {"carriers": "holes"}, "method": {"name": "Boltzmann equation at a constant relaxation time, on HSE06's bands with spin–orbit coupling, as our own script fitted them to its levels and r²SCAN's", "program": "The DFT code and BoltzTraP2 26.3.1", "known_error": "In our only tests with gaps over 1 eV in r²SCAN, on three oxides and TiCoSb, whose gaps reach 2.2 eV, it fell short of all 14 measured coefficients, typically by a third."}, "notes": ["BoltzTraP2 interpolated the bands from 87 k-points that symmetry leaves distinct, and misses further points near the edges by about 2 meV.", "Each mass is that of one parabolic band with as many holes and the same conductivity or Seebeck coefficient.", "The values without an axis are for grains of all orientations side by side.", "While one sign of carrier conducts, the coefficient depends on how the relaxation time changes with energy, and not on its length. The second set of values has scattering in proportion to the density of states, which in doped crystals missed measurements by more, nearly always falling short, and sometimes had the wrong sign.", "Doping only moves the Fermi level in the static crystal's bands, which is crude at 10²¹ per cm³. Phonon drag and polarons are left out, and whether the crystal can be so doped or so heated isn't calculated.", "The remaining notes are on the crystal's structure and ground state.", "A real form can lie above another if it is made at high pressure or temperature. DFT can also misrank two forms, as r²SCAN puts rutile above anatase, and hcp Co above bcc.", "The gap in r²SCAN is typically 20 to 30% too narrow, by our tests."], "caution": "Some of these results are doubtful; see the notes after them.", "structure": {"cell": {"a": 14.879, "c": 7.522}, "sites": [["Ba", "18e", 0.2084, 0, 0.25], ["C", "18e", 0.783, 0, 0.25], ["N", "36f", 0.0465, 0.2392, 0.8931]], "relaxed_in": "r²SCAN", "starting_structure": "a calculated one from the Materials Project"}, "values": {"net_doping_per_cm3": [1e+18, 1e+19, 1e+20, 1e+21], "seebeck_coefficient_microvolt_per_K": {"300 K": [694, 497, 305, 129], "600 K": [773, 575, 377, 182], "900 K": [806, 608, 409, 211]}, "seebeck_coefficient_with_scattering_by_density_of_states_microvolt_per_K": {"300 K": [564, 368, 187, 82], "600 K": [701, 503, 309, 136], "900 K": [760, 561, 364, 175]}, "seebeck_coefficient_by_axis_microvolt_per_K": {"a": {"300 K": [672, 474, 286, 126], "600 K": [766, 568, 370, 178], "900 K": [800, 602, 403, 206]}, "c": {"300 K": [720, 522, 325, 131], "600 K": [780, 582, 383, 186], "900 K": [811, 613, 414, 216]}}, "conductivity_over_relaxation_time_1e18_per_ohm_m_s": {"300 K": [0.013, 0.13, 1.3, 11], "600 K": [0.01, 0.099, 0.99, 9.1], "900 K": [0.0079, 0.079, 0.78, 7.3]}, "conductivity_over_relaxation_time_by_axis_1e18_per_ohm_m_s": {"a": {"300 K": [0.01, 0.1, 0.98, 7.7], "600 K": [0.0071, 0.071, 0.7, 6.3], "900 K": [0.0055, 0.055, 0.54, 5.0]}, "c": {"300 K": [0.018, 0.18, 1.9, 18], "600 K": [0.016, 0.16, 1.6, 15], "900 K": [0.013, 0.13, 1.3, 12]}}, "fermi_level_below_the_valence_band_top_eV": {"300 K": [-0.13, -0.07, -0.01, 0.07], "600 K": [-0.34, -0.22, -0.1, 0.04], "900 K": [-0.56, -0.38, -0.2, -0.01]}, "conductivity_mass_in_electron_masses": {"300 K": [2.2, 2.2, 2.2, 2.5], "600 K": [2.8, 2.8, 2.9, 3.1], "900 K": [3.6, 3.6, 3.6, 3.9]}, "seebeck_mass_in_electron_masses": {"300 K": [4.7, 4.8, 4.9, 4.9], "600 K": [4.4, 4.4, 4.4, 4.1], "900 K": [3.8, 3.8, 3.7, 3.5]}, "highest_power_factor_over_relaxation_time_1e10_W_per_m_K2_s": {"300 K": 19, "600 K": 30, "900 K": 33}, "doping_at_that_power_factor_per_cm3": {"300 K": 6e+20, "600 K": 1e+21, "900 K": 1e+21}, "seebeck_coefficient_at_that_power_factor_microvolt_per_K": {"300 K": 163, "600 K": 182, "900 K": 211}, "gap_of_these_bands_eV": 3.29}, "ground_state": {"method": "r²SCAN", "program": "dft", "energy_above_hull_meV_per_atom": 53, "magnetic_order": "none"}, "notes_on_the_results": {"notes": ["The bands are r²SCAN's, corrected by a fit to HSE06's own levels at 36 k-points. Near the edges the fit misses a point that is left out of it by about 4 meV, on average.", "The bands have a gap of 3.29 eV, against a gap of 2.58 eV in r²SCAN with spin–orbit coupling.", "Within 0.3 eV of their top, the valence bands have maxima at Γ (one valley), at the zone-boundary point k = (0.5, 0, 0.5) (one valley, 0.04 eV lower), at the zone-boundary point k = (0.5, 0, 0.5) (3 valleys, 0.06 eV lower), at a point near k = (0.02, 0, 0.52) (2 valleys, 0.10 eV lower) and further off at other points. Here k is in the reciprocal axes of the conventional cell. Valleys with a barrier of under 15 meV between them count as one.", "The highest power factor is sought among the dopings of 10¹⁷ to 10²¹ per cm³ that give the coefficient the carriers' own sign, and leave the Fermi level within 0.5 eV of the gap. At 600 and 900 K it is still rising at one of those limits.", "The remaining notes are on the crystal's structure and ground state.", "The crystal lies 53 meV per atom above another structure of this formula, one from our own calculations in space group I4/mcm."]}, "run_times": {"this_property": ["r²SCAN+SOC single point with band energies, 4 runs (24 atoms, 3×3×3 k-mesh): from 13 s (bands at 6 k-points) to 67 s (bands at 81 k-points) on 16 vCPUs (AMD EPYC), summing to 2.1 min.", "Gaussian-process model of a hybrid's correction to the bands, 3 runs: 2 s each on 4 vCPUs (AMD EPYC), summing to 6 s.", "HSE06+SOC single point with band energies, 5 runs (24 atoms, 3×3×3 k-mesh, bands at 6 k-points, light settings): 2.1 to 2.9 min each on 32 vCPUs (AMD EPYC), summing to 12 min.", "BoltzTraP2, band interpolation and Boltzmann transport (24 atoms, 14 bands, 87 irreducible k-points): 5 s on 4 vCPUs (AMD EPYC).", "BoltzTraP2, band interpolation and search for valleys (24 atoms, 14 bands, 87 irreducible k-points): 2 s on 4 vCPUs (AMD EPYC).", "Together these used 7.1 vCPU-hours."]}}